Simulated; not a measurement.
{"formula": "Y2InGa2", "space_group": "P4/mbm", "property": "relaxed structure and formation energy", "method": {"name": "r²SCAN", "program": "dft", "known_error": "On alloys and other crystals with few anions or none in our tests, it missed measured formation enthalpies by 0.05 eV per atom and volumes by 1.5% on average. Its competing phases and elements may have used one too. Put on one zero, their energies agreed within 0.13 meV per atom in nine of ten, but about one magnetic run in fifty ended in another state."}, "notes": ["A learned potential took the relaxation's first steps, and DFT finished it. No distortion of lower symmetry was looked for, except any that an order of spins or orbitals brings, so the crystal may be unstable against one.", "The hull is built from a list of measured and predicted phases of these elements, in the same method. Most of those were relaxed by a learned potential and then loosely by DFT, which in a few left the potential's cell as it was.", "In our tests the cohesive energies of 22 transition metals missed by 0.4 eV per atom on average, and a compound carries its elements' errors in proportion.", "The states at the Fermi level are averaged over about 0.1 eV.", "Our list of phases has no other structure of this formula, so none was compared."], "structure": {"cell": {"a": 7.213, "c": 4.398}, "sites": [["Y", "4g", 0.1735, 0.6735, 0], ["In", "2b", 0, 0, 0.5], ["Ga", "4h", 0.3762, 0.8762, 0.5]], "relaxed_in": "r²SCAN", "before_relaxation": {"source": "a calculated one from the Open Quantum Materials Database", "space_group": "P4/mbm", "cell": {"a": 7.253, "c": 4.398}, "sites": [["Y", "4g", 0.173, 0.673, 0], ["In", "2b", 0, 0, 0.5], ["Ga", "4h", 0.3752, 0.8752, 0.5]]}}, "values": {"formation_energy_eV_per_atom": -0.751, "energy_above_hull_meV_per_atom": 0, "cohesive_energy_eV_per_atom": 4.01, "band_gap_eV": 0.0, "states_at_fermi_level_per_eV_per_atom": 0.58, "unenhanced_sommerfeld_coefficient_mJ_per_K2_per_mol_of_atoms": 1.36, "density_g_per_cm3": 6.27, "volume_Å3_per_atom": 22.88, "magnetic_order": "none", "dimensions_of_bonding": 3, "is_polar": false, "nearest_neighbours_Å": {"Ga–Ga": 2.53, "In–Ga": 2.86, "Y–Ga": 3.02}, "neighbours": {"Y": "6 Ga (2 at 3.02 and 4 at 3.09 Å), 4 In at 3.46 Å and 5 Y (1 at 3.54 and 4 at 3.77 Å)", "In": "4 Ga at 2.86 Å and 8 Y at 3.46 Å [cuboctahedron]", "Ga": "1 Ga at 2.53 Å, 2 In at 2.86 Å and 6 Y (2 at 3.02 and 4 at 3.09 Å)"}, "lowest_mixture_of_other_formulas": [{"formula": "YGa2", "space_group": "P6/mmm", "share_of_atoms": 0.36, "formation_energy_eV_per_atom": -0.773, "structure_is_from": "the Materials Project"}, {"formula": "YGa", "space_group": "Cmcm", "share_of_atoms": 0.32, "formation_energy_eV_per_atom": -0.764, "structure_is_from": "the Materials Project"}, {"formula": "Y3In5", "space_group": "Pnma", "share_of_atoms": 0.32, "formation_energy_eV_per_atom": -0.621, "structure_is_from": "the Materials Project"}], "energy_above_that_mixture_meV_per_atom": -29}, "notes_on_the_results": {"notes": ["The formation energy is relative to hcp Y (ferromagnetic in r²SCAN, unlike the real metal; the moments lower it by about 40 meV per atom), tetragonal In and α-Ga.", "The relaxed crystal is itself among the listed phases, one from OQMD.", "No lower state came from starting with parallel or opposed spins."]}, "run_times": {"relaxation_and_ground_state": ["The learned potential PET-MAD, first guess at the structure, which DFT may not use (10 atoms): 11 s on 4 vCPUs (AMD EPYC).", "r²SCAN single point, 8 runs (10 atoms): from 9 s (144 k-points, light settings) to 33 s (144 k-points, spin-polarised, light settings) on 4 vCPUs (AMD EPYC), summing to 2.6 min.", "r²SCAN single point, 3 runs (20 atoms, 72 k-points, spin-polarised, light settings): 8 to 12 s each on 16 vCPUs (AMD EPYC), summing to 30 s.", "r²SCAN relaxation (10 atoms, 160 k-points, 4 steps): 20 s on 4 vCPUs (AMD EPYC).", "r²SCAN relaxation (10 atoms, 384 k-points, 4 steps): 11 s on 16 vCPUs (AMD EPYC).", "r²SCAN single point with band energies (10 atoms, 192 k-points, bands at 118 k-points): 10 s on 16 vCPUs (AMD EPYC).", "Together these used 26 vCPU-minutes."]}}